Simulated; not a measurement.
{"formula": "ScFe6Ga6", "space_group": "Immm", "property": "thermal expansion", "method": {"name": "the quasi-harmonic approximation to first order (Grüneisen's relation), by finite displacements in r²SCAN", "program": "The DFT code for the forces and stresses, with our own scripts for the phonons and their sums", "known_error": "In our test of r²SCAN on 24 metals, mostly elements, the mean coefficient near 300 K was typically 10% from the measured one, and nine in ten were within 27%, while along an axis r²SCAN and PBEsol differed by up to 7 × 10⁻⁶/K in seven metals, and by 17 in a layered one."}, "notes": ["The phonons are frozen waves at 2 special wavevectors, in supercells of up to 26 atoms, with the crystal pulled and pushed by up to 0.8%.", "The modes and the stiffness are kept as at 0 K, so above 300 K a real crystal's coefficient usually rises further than these do.", "The full quasi-harmonic approximation, which lets the crystal soften as it swells, is no surer than the first order. Here the full approximation takes each frequency as a straight line in the strain. In our test on seven cubic crystals, a fifth to a third of its rise over the first-order value came from that simplification.", "In our test, a finer set of wavevectors typically moved the Grüneisen parameter of a group of modes by under 0.1, but by up to 0.4, and its mean frequency by up to 6%.", "The listed modes are at the volume of 0 K, and their Grüneisen parameters are for pressure from all sides. A single mode's is less sure than a group's, above all at a low frequency.", "In a metal the axes are much less sure than their mean.", "Left out are defects, melting and other changes of phase, and any anharmonicity beyond the modes' shift with strain.", "The spins are held in their order of 0 K at every temperature, so the change of volume as that order is lost, as in Invar, is left out too, as is their heat capacity.", "Heat's excitation of an ion's low-lying d or f levels isn't calculated, so where such levels are unequally filled the axes can be far off.", "In our test of r²SCAN on magnetic metals, the mean coefficient was 1% too high for Fe, 18% too high for Co, 19% too low for Ni (against values from memory), and 2.4 times the measured one for Cr, which is near its Néel point.", "A mean coefficient is over the directions, and at one temperature unless a range is named. The bulk moduli are Reuss's bound. Those at 0 and 300 K are the static lattice's at those temperatures' volumes, so they have only the softening that comes from swelling. The modes are grouped by frequency, and their Grüneisen parameters are weighted by heat capacity. Those, the thermal pressures and any compliances are at the volume of 0 K with zero-point motion, and the mean coefficient is the thermal pressure over three times the modulus there.", "Wavevectors q are in the reciprocal axes of the conventional cell.", "The remaining notes are on the crystal's structure and ground state.", "r²SCAN can give a metal moments that are too large, or that the real one lacks, and can choose the wrong order."], "caution": "Some of these results are doubtful; see the notes after them.", "structure": {"cell": {"a": 4.974, "b": 8.453, "c": 8.561}, "sites": [["Sc", "2a", 0, 0, 0], ["Fe", "4h", 0, 0.2571, 0.5], ["Fe", "8k", 0.25, 0.25, 0.25], ["Ga", "4g", 0, 0.3278, 0], ["Ga", "4i", 0, 0, 0.3416], ["Ga", "4j", 0.5, 0, 0.1791]], "relaxed_in": "r²SCAN", "starting_structure": "a measured one from the Crystallography Open Database"}, "values": {"mean_linear_expansion_at_300_K_1e-6_per_K": 13.5, "expansion_by_axis_at_300_K_1e-6_per_K": {"a": 13.6, "b": 13.4, "c": 13.3}, "thermal_pressure_by_axis_at_300_K_MPa_per_K": {"a": 4.8, "b": 4.6, "c": 4.8}, "compliances_at_0_K_per_TPa": {"S11": 4.76, "S22": 4.03, "S33": 4.52, "S12": -0.59, "S13": -1.37, "S23": -0.43}, "mean_linear_expansion_by_temperature_1e-6_per_K": {"100 K": 8.0, "200 K": 12.2, "300 K": 13.5, "400 K": 14.0, "500 K": 14.2, "700 K": 14.5, "1000 K": 14.7, "1300 K": null}, "mean_linear_expansion_from_300_to_1000_K_1e-6_per_K": 14.4, "fully_quasi_harmonic_expansion_at_300_K_1e-6_per_K": 14.5, "electrons_part_of_expansion_1e-6_per_K": 0.1, "mean_gruneisen_parameter_at_300_K": 1.7, "mean_frequency_by_third_of_the_modes_cm-1": {"lowest": 115, "middle": 194, "highest": 266}, "gruneisen_parameter_by_third_of_the_modes": {"lowest": 1.7, "middle": 1.6, "highest": 1.7}, "part_of_mean_expansion_by_third_of_the_modes_1e-6_per_K": {"lowest": 4.7, "middle": 4.3, "highest": 4.3}, "thermal_pressure_at_300_K_MPa_per_K": 4.7, "zero_point_swelling_percent_of_volume": 0.6, "volume_at_300_K_Å3_per_atom": 14.04, "density_at_300_K_g_per_cm3": 7.26, "static_bulk_modulus_GPa": 121, "bulk_modulus_at_0_K_GPa": 117, "bulk_modulus_at_300_K_GPa": 113, "heat_capacity_at_constant_pressure_at_300_K_J_per_K_mol_atoms": 23.9, "specific_heat_at_300_K_J_per_g_K": 0.389, "electrons_part_of_heat_capacity_J_per_K_mol_atoms": 0.3, "calculated_wavevectors": [{"at": "q = (0, 0, 1)", "percent_of_zone": 50.0, "modes_as_cm-1_and_gruneisen_parameter": [[81, 1.2], [83, 1.5], [84, 1.3], [89, 1.5], [95, 1.8], [96, 1.9], [100, 2.0], [125, 1.7], [127, 2.0], [130, 1.6], [139, 1.9], [145, 1.6], [147, 2.1], [155, 1.6], [172, 1.73], [175, 1.73], [177, 1.36], [180, 1.38], [189, 1.36], [194, 1.42], [201, 2.11], [204, 1.9], [206, 1.31], [210, 1.81], [223, 1.83], [237, 1.67], [239, 1.12], [240, 1.02], [248, 1.86], [251, 1.78], [253, 1.58], [254, 1.77], [264, 1.78], [265, 1.7], [265, 1.85], [278, 1.73], [291, 1.79], [298, 2.25], [318, 2.16]]}, {"at": "q = (1/2, 0, 1/2)", "percent_of_zone": 50.0, "modes_as_cm-1_and_gruneisen_parameter": [[81, 1.4], [83, 1.8], [91, 1.6], [97, 1.8], [114, 2.0], [120, 1.9], [124, 1.6], [125, 2.0], [130, 1.8], [134, 1.5], [143, 1.6], [149, 2.0], [155, 1.6], [158, 2.0], [161, 1.7], [164, 1.7], [172, 0.91], [179, 1.35], [186, 1.87], [186, 1.57], [202, 1.82], [208, 1.67], [219, 1.65], [226, 1.7], [228, 1.83], [228, 1.47], [235, 1.97], [241, 1.86], [245, 1.23], [251, 1.81], [252, 1.6], [257, 1.77], [261, 1.78], [264, 1.8], [270, 1.82], [274, 1.65], [282, 1.82], [300, 2.18], [305, 2.0]]}]}, "measured": ["Measured: volume 13.99 Å³/atom (diffraction)."], "ground_state": {"method": "r²SCAN", "program": "dft", "energy_above_hull_meV_per_atom": 0, "magnetic_order": "ferromagnetic"}, "notes_on_the_results": {"notes": ["The wavevectors were chosen by the learned potential PET-OMat, which gives 13.5 × 10⁻⁶/K for the mean coefficient at 300 K, on a structure that the potential relaxed and DFT didn't. In our tests such a set typically missed a denser one's mean coefficient by 1%, and one time in ten by 4%, and an axis by three times as much.", "By 1300 K its length along an axis has changed by over 1.7%, beyond which this first-order theory isn't trusted. At face value, and if the crystal stays solid, its mean coefficient is 14.9 × 10⁻⁶/K at 1300 K, which isn't counted as a result.", "No mode at these wavevectors has a negative Grüneisen parameter.", "In DFT the crystal has no imaginary mode at the wavevectors that were calculated for these numbers, near the volume that zero-point motion gives it. The electrons are smeared by 0.25 eV, which can hide an instability that comes from states near the Fermi level. The crystal is stable throughout the zone in the learned potential PET-OMat, on a structure that the potential relaxed and DFT didn't.", "A separate calculation of its harmonic spectrum, by frozen waves, found no imaginary mode at its own wavevectors."]}, "run_times": {"this_property": ["The learned potential PET-OMat, relaxation, and quasi-harmonic phonons in supercells (13-atom unit cell): 2.0 min on 4 vCPUs (AMD EPYC).", "r²SCAN single point, 138 runs (spin-polarised): from 12 s (13 atoms, 256 k-points) to 4.0 min (26 atoms, 96 k-points) on 16 vCPUs, summing to 4.2 h.", "Together these used 67 vCPU-hours."]}}